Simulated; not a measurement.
{"formula": "Rb2SiTe2Se", "space_group": "C2/m", "property": "orbital make-up of the electronic states", "method": {"name": "r²SCAN+rVV10, with Löwdin's projections of the states", "program": "our DFT code", "known_error": "In our tests on 61 crystals, our DFT code and VASP agreed within 0.05 eV on a centre and 1 point on a share nine times in ten, but another choice of orbitals often changes a share by 10 to 60% of itself, and typically moves a centre by 0.1 eV, or by 0.3 for an early metal's d and 0.7 for a metal's p."}, "notes": ["Our DFT code projects the states on free atoms' orbitals, made orthogonal by Löwdin's method, and our own script averages over energy, so counts and shares are approximate.", "A shell's centre is the mean energy of the middle 80% of its filled states, over all its element's atoms, and its marks are the means around their 10% and 90% points. Its count includes its share of the bonds, so a formally empty shell has one too.", "Energies are from the valence-band top, and states are counted down to −17 eV. A shell may have gaps between its marks, so its centre is a mean and needn't be a level. Weight in a distant band can pull a mark far out, and the centre too.", "The shares of the highest filled and the lowest empty state are means over any states that are degenerate with them. Those within 0.3 eV can differ, since a flatter band nearby can outweigh that state.", "These states are calculated without spin–orbit coupling, which would split Rb 4p, Se 4p and Te 5p.", "The remaining notes are on the crystal's structure and ground state.", "The gap in r²SCAN+rVV10 is typically 20 to 30% too narrow, by our tests."], "caution": "Some of these results are doubtful; see the notes after them.", "values": {"filled_shells": {"Rb 4p": {"electrons_per_atom": 6.0, "centre_eV": -10.8, "lower_mark_eV": -11.0, "upper_mark_eV": -10.5}, "Si 3p": {"electrons_per_atom": 2.4, "centre_eV": null, "lower_mark_eV": null, "upper_mark_eV": -2.3}, "Te 5s": {"electrons_per_atom": 1.8, "centre_eV": -9.87, "lower_mark_eV": -11.2, "upper_mark_eV": -5.9}, "Te 5p": {"electrons_per_atom": 4.8, "centre_eV": -1.09, "lower_mark_eV": -3.6, "upper_mark_eV": -0.2}, "Se 4p": {"electrons_per_atom": 4.6, "centre_eV": -2.73, "lower_mark_eV": -6.0, "upper_mark_eV": -0.6}}, "shares_within_0.3_eV_of_the_valence_band_top_percent": {"Te 5p": 85, "Se 4p": 12, "the rest": 3}, "shares_within_0.3_eV_of_the_conduction_band_bottom_percent": {"Se 4p": 23, "Te 5p": 15, "Si 3p": 11, "the rest": 51}, "shares_of_the_highest_filled_state_percent": {"Te 5p": 86, "Se 4p": 12, "the rest": 2}, "shares_of_the_lowest_empty_state_percent": {"Se 4p": 22, "Si 3p": 11, "Te 5p": 11, "the rest": 56}}, "structure": {"cell": {"a": 14.584, "b": 7.333, "c": 10.525, "beta": 126.12}, "sites": [["Rb", "4i", 0.0853, 0, 0.3548], ["Rb", "4i", 0.2902, 0, 0.1733], ["Si", "4i", 0.3897, 0, 0.8246], ["Te", "4i", 0.2001, 0, 0.7671], ["Te", "4i", 0.3981, 0, 0.5985], ["Se", "4g", 0, 0.2619, 0]], "relaxed_in": "r²SCAN+rVV10", "starting_structure": "a calculated one from the Open Quantum Materials Database"}, "ground_state": {"method": "r²SCAN+rVV10", "program": "our DFT code", "energy_above_hull_meV_per_atom": 4, "magnetic_order": "none"}, "notes_on_the_results": {"notes": ["Part of Si 3p lies far down, among the s bands, which pull its lower mark down to −12.0 eV, and can pull its centre too, which comes out at −5.02 eV, so neither is given as a value.", "The highest energy at which Rb 4p holds most of the states is −10.39 eV, with no empty range between that and the next filled states.", "The rest of the states lies in shells that aren't named, such as most elements' outer s, or in no orbital, as between the atoms. At the conduction-band bottom it is so large that the named shells are a poor description. Most metals' empty p shells aren't projected on, so their neighbours' counts and shares take in part of that weight."]}, "run_times": {"this_property": ["Our DFT code, r²SCAN+rVV10 single point with density of states (12 atoms, 4×4×4 k-mesh, 9×9×9 k-mesh for the density of states): 95 s on 16 vCPUs (Intel Xeon)."]}}